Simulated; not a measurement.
{"formula": "MgZr6Bi", "space_group": "Amm2", "property": "orbital make-up of the electronic states", "method": {"name": "r²SCAN, with Löwdin's projections of the states", "program": "our DFT code", "known_error": "In our tests on 61 crystals, our DFT code and VASP agreed within 0.05 eV on a centre and 1 point on a share nine times in ten, but another choice of orbitals often changes a share by 10 to 60% of itself, and typically moves a centre by 0.1 eV, or by 0.3 for an early metal's d and 0.7 for a metal's p."}, "notes": ["Our DFT code projects the states on free atoms' orbitals, made orthogonal by Löwdin's method, and our own script averages over energy, so counts and shares are approximate.", "A shell's centre is the mean energy of the middle 80% of its filled states, over all its element's atoms, and its marks are the means around their 10% and 90% points. Its count includes its share of the bonds, so a formally empty shell has one too.", "Energies are from the Fermi level, and states are counted down to −17 eV. A shell may have gaps between its marks, so its centre is a mean and needn't be a level. Weight in a distant band can pull a mark far out, and the centre too.", "Densities of states are of both spins, and are converged to about 5%, except beside narrow peaks and in dips. Those at the Fermi level are averaged over about 0.1 eV, so beside a steep edge they take in its tail.", "The rest of the states lies in shells that aren't named, such as most elements' outer s, or in no orbital, as between the atoms. Most metals' empty p shells aren't projected on, so their neighbours' counts and shares take in part of that weight.", "These states are calculated without spin–orbit coupling, which would split Bi 6p."], "structure": {"cell": {"a": 5.228, "b": 6.438, "c": 10.986}, "sites": [["Mg", "2a", 0, 0, 0], ["Zr", "2b", 0.5, 0, 0.1774], ["Zr", "2b", 0.5, 0, 0.6784], ["Zr", "4d", 0, 0.2465, 0.7429], ["Zr", "4e", 0.5, 0.2453, 0.9278], ["Bi", "2a", 0, 0, 0.4934]], "relaxed_in": "r²SCAN", "starting_structure": "a calculated one from the Alexandria database"}, "values": {"filled_shells": {"Zr 4d": {"electrons_per_atom": 3.2, "centre_eV": -1.43, "lower_mark_eV": -3.3, "upper_mark_eV": -0.3}, "Bi 6s": {"electrons_per_atom": 1.6, "centre_eV": -11.8, "lower_mark_eV": -11.9, "upper_mark_eV": -9.5}, "Bi 6p": {"electrons_per_atom": 3.7, "centre_eV": -3.67, "lower_mark_eV": -5.0, "upper_mark_eV": -1.4}}, "states_at_the_fermi_level_per_eV_per_atom": 0.92, "mean_states_per_eV_per_atom_in_ranges_from_the_fermi_level": {"−1.5 to 0 eV": 1.06, "−0.3 to 0 eV": 0.84, "0 to 0.3 eV": 1.05, "0 to 1.5 eV": 1.06}, "shares_at_the_fermi_level_percent": {"Zr 4d": 85, "Bi 6p": 2, "the rest": 13}, "states_at_the_fermi_level_per_eV_per_atom_of_its_element": {"Zr 4d": 1.04, "Bi 6s": 0.019, "Bi 6p": 0.14}}, "ground_state": {"method": "r²SCAN", "program": "our DFT code", "energy_above_hull_meV_per_atom": 94, "magnetic_order": "none"}, "notes_on_the_results": {"notes": ["Within 1.5 eV of the Fermi level the density of states, per eV and atom and averaged over about 0.1 eV, is highest (1.51) at −0.75 eV. Within 1.5 eV of the Fermi level it is lowest (0.80) at −0.45 eV."]}, "run_times": {"this_property": ["Our DFT code, r²SCAN single point with density of states (8 atoms, 7×7×7 k-mesh, 1,872-point k-mesh for the density of states): 37 s on 16 vCPUs (AMD EPYC)."]}}